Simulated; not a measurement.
{"formula": "ScMoB4", "space_group": "Immm", "property": "electric field gradients and quadrupole couplings", "method": {"name": "r²SCAN", "program": "dft", "known_error": "In our tests on 74 crystals, 83 quadrupole couplings of various elements lay typically 10% from the measured ones, and within 25% four times in five, though small ones can be far off."}, "notes": ["The gradients are for atoms at rest. Vzz is the tensor's principal value of largest size. A coupling is the size of eQVzz/h, for the isotope's tabulated quadrupole moment Q (Stone, IAEA, INDC(NDS)-0833, 2021)."], "caution": "Some of these results are doubtful; see the notes after them.", "values": {"sites": {"Sc": {"Vzz_1e21_V_per_m2": 1.69, "asymmetry": 0.32, "isotope": "45Sc", "quadrupole_coupling_size_MHz": 8.97, "highest_NQR_line_MHz": 1.9}, "Mo": {"Vzz_1e21_V_per_m2": -5.45, "asymmetry": 0.63, "isotope": "95Mo", "quadrupole_coupling_size_MHz": 2.9, "highest_NQR_line_MHz": 0.814}, "B": {"Vzz_1e21_V_per_m2": 0.57, "asymmetry": 0.97, "Vzz_axis": "at 67° to its shortest bond (to B)", "isotope": "11B", "quadrupole_coupling_size_MHz": 0.562, "highest_NQR_line_MHz": 0.322}}}, "structure": {"cell": {"a": 3.08, "b": 5.298, "c": 6.701}, "sites": [["Sc", "2a", 0, 0, 0], ["Mo", "2c", 0.5, 0.5, 0], ["B", "8l", 0, 0.3359, 0.2515]], "relaxed_in": "r²SCAN", "starting_structure": "a calculated one from the Open Quantum Materials Database"}, "ground_state": {"method": "r²SCAN", "program": "dft", "energy_above_hull_meV_per_atom": 35, "magnetic_order": "none"}, "notes_on_the_results": {"notes": ["By Löwdin's projections, B's p orbital along the axis of Vzz holds 0.87 electrons, and the two across it 0.87 each on average. These counts move charge from anions to cations, so they compare only between sites with like neighbours, and to about 0.03 electron. In our tests an imbalance of under 0.2 electron followed the gradient poorly.", "At Sc and Mo, a coarser mesh of k-points may change the gradient by up to a quarter, or by 0.04 × 10²¹ V/m² where it is small.", "Where the asymmetry is near 1, Vzz's sign and axis say little."]}, "run_times": {"this_property": ["r²SCAN single point with electric field gradients (6 atoms, 6,912 k-points): 9 s on 16 vCPUs (AMD EPYC).", "r²SCAN single point with electric field gradients (6 atoms, 3,600 k-points): 19 s on 4 vCPUs (AMD EPYC).", "r²SCAN single point (6 atoms, 1,728 k-points): 14 s on 4 vCPUs (AMD EPYC).", "Together these used 4.6 vCPU-minutes."]}}